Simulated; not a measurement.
{"formula": "SrCaTi2O6", "space_group": "Pmc2_1", "property": "point defect", "of": {"defect": "O vacancy", "site": ["O", "2b", 0.5, 0.3168, 0.4894]}, "method": {"name": "DD-RSH-CAM supercell at one k-point, with the atoms held where r²SCAN left them after a search in PBEsol, and corrected for its size", "program": "Our DFT code for the hybrid's energies, with VASP 6.6.1 for the search and the defect's orbitals, our DFT code for the band gap and the permittivities, and pydefect 0.10.1 for the correction", "known_error": "Seven anion vacancies' levels were 0.2 eV from measured ones on average. Those checks against measurement, and any on this hybrid's levels in the notes, took its energies from VASP, and weren't repeated with our DFT code's, which are used here."}, "notes": ["The remaining notes are on the crystal's structure and ground state.", "The gap in r²SCAN is typically 20 to 30% too narrow, by our tests."], "caution": "Some of these results are doubtful; see the notes after them.", "structure": {"cell": {"a": 7.712, "b": 5.474, "c": 5.499}, "sites": [["Sr", "2a", 0, 0.2512, 0], ["Ca", "2b", 0.5, 0.2449, 0.0496], ["Ti", "4c", 0.255, 0.2541, 0.5239], ["O", "2a", 0, 0.2049, 0.5101], ["O", "2b", 0.5, 0.3168, 0.4894], ["O", "4c", 0.2286, 0.4738, 0.2286], ["O", "4c", 0.287, 0.0289, 0.783]], "relaxed_in": "r²SCAN", "starting_structure": "a calculated one from the Alexandria database"}, "values": {"host_band_gap_eV": 4.89, "stable_charges": [2, 1, 0], "further_charges_may_be_stable": true, "transition_levels": [{"charges": "+2/+1", "above_valence_band_eV": 4.8, "below_conduction_band_eV": 0.09}, {"charges": "+1/0", "above_valence_band_eV": null, "below_conduction_band_eV": null}]}, "ground_state": {"method": "r²SCAN", "program": "our DFT code", "energy_above_hull_meV_per_atom": 13, "magnetic_order": "none"}, "notes_on_the_results": {"notes": ["Charges from +2 to 0 were calculated, in a supercell of 80 atoms whose images lie 10.9 Å apart. There, at one mean-value k-point, away from Γ, VASP relaxed eight defect structures with PBEsol, and then, with r²SCAN, the best at each charge that the defect held. A relaxation stops, often at its first step in the second functional, once it is predicted to gain under 4 meV more in the first or 8 meV in the second, and that gain is counted. One that runs out of steps may have up to 50 meV left. The size correction (after Kumagai and Oba) uses a static permittivity of 70 to over 200 by axis. Of three sites it is on the one that is lowest at a charge of +2, by 0.08 and 0.43 eV in PBEsol. Its other charges were started only there, and on another site its levels may differ. Of the four sites that O has, only three were calculated.", "VASP then ran DD-RSH-CAM on two of the defect's structures and on the perfect cell, with the atoms held. Those are the states that were stable in r²SCAN or might become so, and the hybrid hasn't tested any other charge. The valence-band top is the perfect cell's highest level, moved by r²SCAN's step from its k-point to the true top, and the gap of 4.9 eV is DD-RSH-CAM's by our DFT code. DD-RSH-CAM's share of exact exchange falls from 100% at short range to 18% at long range, which is the inverse of the crystal's electronic permittivity, and is half way between at 0.3 Å. Where a band edge is made of d levels whose shell isn't full, DD-RSH-CAM's gap can be far too wide: by 1 to 3 eV in the monoxides from MnO to NiO (Liu et al., 2020, J. Phys.: Condens. Matter 32, 015502). In our tests it is 0.7 eV too wide in TiO₂, whose shell is empty, and in LiCoO₂, whose cobalt has no moment, it is 6.5 eV where HSE06 gives 4.2. Our DFT code then ran each of VASP's DD-RSH-CAM supercells again, with its own PAW files, starting from VASP's spins, and sought no other spin. The hybrid's energies and forces, the potentials for its size corrections and the perfect cell's levels are all our DFT code's. VASP's runs give only the shapes and heights of the defect's orbitals, which decide whether a state counts, and the atoms' shares of the spin.", "As the Fermi level rises through the gap, the defect's charge goes from +2 to +1, then 0. (+2/+1) lies 4.80 eV above the valence-band top and 0.09 eV below the conduction-band bottom. (+1/0) isn't settled: at a charge of 0, a further electron may well be held like the one before it, but this method can't show by how much. It isn't known whether the defect can turn negative.", "Counting from the valence-band top, the study from r²SCAN's energies, in HSE06's gap of 3.9 eV, has (+2/+1) shallow, under 0.01 eV from the conduction-band bottom by a hydrogen-like model; (+1/0) shallow, under 0.01 eV from the conduction-band bottom by a hydrogen-like model.", "At a charge of +2, its 2 nearest Ti (at first 1.93 Å away) move about 0.15 Å outwards. At a charge of +1, with one unpaired electron and 47% of the atoms' spin on two Ti, its 2 nearest Ti (at first 1.93 Å away) move about 0.15 Å outwards.", "At a charge of +1, DD-RSH-CAM leaves a force of 1.1 eV/Å, net of any in the perfect cell, on an atom, so that state might gain up to some tenths of an eV by relaxing."]}, "run_times": {"this_property": ["Our DFT code, r²SCAN DFPT permittivity and Born charges with their ground state (20 atoms, 72 k-points, further k-points of its own for the field's response): 21 s on 16 vCPUs (AMD EPYC).", "Our DFT code, RPA@r²SCAN dielectric matrix at one q-point with its ground state (20 atoms, 2 k-points, 968 empty bands, 150 eV screening cutoff): 20 s on 16 vCPUs (Intel Xeon).", "Our DFT code, DD-RSH-CAM single point (20 atoms, 54 k-points): 87 s on 16 vCPUs (Intel Xeon).", "Our DFT code, DD-RSH-CAM's screened stand-in single point with band energies (20 atoms, 54 k-points, bands at 1 k-point): 2.5 min on 16 vCPUs (Intel Xeon).", "Our DFT code, r²SCAN single point (20 atoms, 36 k-points): 14 s on 4 vCPUs (Intel Xeon).", "Our DFT code, HSE06 single point with band energies (20 atoms, 54 k-points, bands at 1 k-point): 71 s on 16 vCPUs (Intel Xeon).", "Our DFT code, r²SCAN single point with band energies (20 atoms, 96 k-points, bands at 4 k-points): 16 s on 4 vCPUs (Intel Xeon).", "Our DFT code, r²SCAN DFPT Γ-point phonons, permittivity and Born charges with their ground state (20 atoms, 72 k-points, further k-points of its own for the field's response): 68 s on 16 vCPUs (AMD EPYC).", "Our DFT code, r²SCAN DFPT Γ-point phonons with their ground state (20 atoms, 240 k-points): 2.2 min on 16 vCPUs (AMD EPYC).", "pydefect, finite-size charge corrections, 13 runs: 2 to 3 s each on 4 vCPUs, summing to 33 s.", "Our DFT code, DD-RSH-CAM single point of a supercell, 3 runs (1 k-point): from 7.7 min (79 atoms) to 33 min (79 atoms, spin-polarised) on 4 vCPUs (Intel Xeon), summing to 49 min.", "Its runs, timed or not, include those on the perfect crystal, and the semilocal search for the defect's structures."]}}